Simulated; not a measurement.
{"formula": "NiFe2O4", "space_group": "Imma", "property": "the optical frequencies, with the atoms that move in each", "method": {"name": "lattice dynamics at Γ, starting from the crystal as relaxed in vdW-DF2", "program": "VASP 6.6.1", "run_in": "vdW-DF2", "as_run": ["VASP calculated the vibrations at Γ from displacements in vdW-DF2, for the relaxed crystal, in its magnetic order."], "in_general": "The harmonic frequencies at the zone centre of the primitive cell are calculated in the ground state's own method and magnetic order, for a metal or an insulator. They leave out the longitudinal shift, anharmonicity and the rest of the zone, so they can't show that a crystal is stable. Against 15 or more crystals' measurements, r²SCAN's and HSE06's highest frequency was typically 2 or 3% off, more if soft. Our DFT code gives the force constants, or VASP the forces on displaced atoms, from which our own scripts take them. The scripts impose the crystal's symmetry and the acoustic sum rule, and find the modes.", "caveats": ["The ground state's runs didn't search the filling of the open d or f shell, so a state of lower energy, perhaps with a gap, may have been missed.", "The real crystal is a cubic inverse spinel, with Ni and Fe mixed on the octahedral sites. This is an ordered model of it, in Imma, whose a and b axes lie at 45° to the cube's."]}, "notes": ["VASP calculated the vibrations at Γ from displacements in vdW-DF2, for the relaxed crystal, in its magnetic order."], "structure": {"cell": {"a": 6.01, "b": 6.04, "c": 8.463}, "sites": [["Ni", "4a", 0, 0, 0], ["Fe", "4c", 0.25, 0.25, 0.25], ["Fe", "4e", 0, 0.25, 0.6234], ["O", "8h", 0, 0.0116, 0.2488], ["O", "8i", 0.2417, 0.25, 0.0086]], "relaxed_in": "vdW-DF2", "starting_structure": "a calculated one from the Materials Project"}, "values": {"lowest_optical_vibration_at_Γ_in_cm⁻¹": 99, "highest_vibration_at_Γ_without_the_longitudinal_shift_in_cm⁻¹": 568}, "notes_on_the_results": {"notes": ["Optical vibrations at Γ in cm⁻¹, each with the element that has the largest share of its kinetic energy: 99 (97% Fe), 104 (77% Fe), 120 (91% Fe), 142 (63% Ni), 153 (60% Ni), 179 (88% Ni), 181 (50% Fe), 186 (75% Fe), 188 (57% Fe), 190 (75% Fe), 193 (74% Fe), 251 (76% O), 252 (100% O), 266 (99% O), 277 (99% O), 281 (99% O), 283 (100% O), 294 (72% Fe), 296 (48% Fe), 298 (55% Fe), 313 (68% Fe), 321 (62% O), 321 (62% O), 333 (91% O), 341 (87% O), 349 (85% O), 384 (86% O), 396 (85% O), 399 (84% O), 410 (100% O), 419 (99% O), 482 (86% O), 488 (87% O), 488 (91% O), 492 (87% O), 496 (89% O), 505 (92% O), 562 (100% O), 568 (98% O).", "Each element's frequency in cm⁻¹, if one of its atoms moved in every primitive cell, all in step, with the other atoms held, as a root mean square over sites and directions: Ni 218, Fe 235 and O 386. The root mean square of all the frequencies at Γ, with the three acoustic ones as zero, is 329 cm⁻¹."]}, "run_times": {"this_calculation": ["VASP, vdW-DF2 forces in one displaced cell for Γ phonons, 15 runs (14 atoms, 8×8×8 k-mesh, spin-polarised): 13 to 61 min each on 16 vCPUs, summing to 8.9 h."]}}